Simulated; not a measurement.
{"material": "amorphous SiO₂/largely crystalline HfO₂ with an oxide layer of 75% Zr and 25% Ca", "family": "dipole layers between amorphous silica and largely crystalline hafnia", "design": {"dopant": "Zr", "codopant": "Ca", "share": 25}, "added_cations_1e14_per_cm2": {"Ca": 1.81, "Zr": 5.44}, "method": "Learned potentials made this structure. NEP89 quenched the two films, and PET-MAD relaxed them, and then, with every mass set to 25 u, melted the middle of the stack at 5000 K, held it at 3200 K for 4.5 ps, cooled it to 1400 K in 9 ps and then to 100 K, and relaxed it. r²SCAN at 500 eV (PAW, Γ point, dipole correction) then relaxed it for up to 12 steps, towards 0.12 eV/Å. Atoms tagged 0 stayed where the potentials put them, and those tagged 2 moved as one body. The undoped stacks' and crystalline oxides' values were calculated beforehand in the DFT code, with the same PAW files. A threshold shift is the vacuum step of a blank, which is the same stack with a layer of HfO₂, less this stack's.", "check_against_measurements": "This method missed its check: for six elements, differences between mean shifts were 0.32 V off, where 0.25 was allowed and predicting no change gives 0.44. That supports a large change's direction, and not its size. The other quantities are unchecked. No measured shift was compared for Ca. No measured shift was compared for Zr.", "limits": "There is no silicon channel, gate metal or fixed charge, and the layer was put at the interface by hand. The potentials have no explicit long-range electrostatics. PET-MAD's energies favour large dipoles more than r²SCAN's do, so it probably exaggerates differences between layers. The slab's free faces can set its gap. The melt's height is fixed by an assumed volume for each oxide, which the added thickness mostly repeats.", "note": "This is one small glass. Its step scatters from glass to glass by 0.6 to 1.2 V, depending on the layer, so only the mean of many is a prediction. A state's shares are as the DFT code divides it among the atoms, and another division would give other shares.", "zero_of_the_shifts": "The blank only adds HfO₂ to HfO₂, which should shift nothing, yet its vacuum step lies 0.26 ± 0.05 V from that of the stack with no layer, for an unknown cause. So the zero of these shifts is unsure by about that much, and those from the blank were mostly more negative than the measured ones.", "threshold_shift_of_all_cells_V": {"mean": -0.308, "standard_error": 0.065, "cells": 126, "mean_from_the_stack_with_no_layer": -0.053}, "r2SCAN": {"vacuum_step_hafnia_less_silica_eV": -0.294, "slab_gap_eV": 4.212, "highest_filled_state_shares": {"Si": 0.0, "O": 0.95, "Hf": 0.04, "Zr": 0.0, "Ca": 0.0}, "lowest_empty_state_shares": {"Si": 0.01, "O": 0.36, "Hf": 0.07, "Zr": 0.54, "Ca": 0.02}, "threshold_shift_V": -0.327, "largest_force_left_eV_per_angstrom": 0.082, "dopants": {"Ca": {"effective_coordination_number": 5.79, "oxygen_bond_angstrom": 2.402, "share_of_its_oxygens_on_Si": 0.47, "share_of_its_oxygens_on_Hf": 0.6}, "Zr": {"effective_coordination_number": 4.9, "oxygen_bond_angstrom": 2.046, "share_of_its_oxygens_on_Si": 0.4, "share_of_its_oxygens_on_Hf": 0.6}}, "Si_O_Si_bridges": 42, "oxygens_on_one_Si": 12, "O_O_bonds": 0}, "structure_from_the_learned_potentials": {"cell_angstrom": [10.5, 10.5, 29.0], "elements": "Si O O Si Si O O O O Si O O O Si O Si O Si O O O O Si O Si Si Si Si O O Si O O O Si Si Si Si O O O O Si O O O Si O O O O O O O O Si O O O O O O O O O Si O Si O Si O Si O O O Hf O O Hf O Hf Hf Hf O O Hf Hf O Hf O O O Hf O Hf O O O O O Hf Hf O O Hf O Hf O O O O O O Hf Hf O O Hf O O O O O Hf O Hf O O O Hf O Hf O O O Hf Hf O O Hf O O O O O Zr Zr O O Zr O O Ca O O O O O Zr O Zr Zr Ca O O O", "tags": "0111101011101010110111000111001100110100100001010011111111011110001000012122112121212112222112111121222122111121111221221211222222122112121121211111111111111111111111", "positions_angstrom": [[6.169, 8.598, 8.397], [0.937, 10.207, 11.36], [9.674, 3.141, 9.658], [9.902, 10.016, 10.878], [9.371, 5.092, 13.514], [3.147, 6.063, 6.638], [3.249, 5.629, 10.962], [7.966, 6.501, 5.894], [5.57, 8.108, 9.828], [7.747, 9.386, 13.104], [2.145, 3.619, 13.734], [3.481, 0.656, 8.057], [9.253, 1.62, 15.5], [1.668, 5.991, 7.328], [6.724, 8.472, 12.215], [1.436, 3.488, 6.029], [2.325, 6.575, 13.708], [1.697, 10.066, 12.818], [7.749, 8.847, 8.588], [3.323, 6.687, 16.198], [4.978, 1.255, 10.078], [1.413, 7.37, 11.345], [9.06, 3.06, 6.374], [9.16, 4.525, 7.019], [2.323, 1.757, 8.245], [10.309, 3.812, 10.982], [3.181, 8.268, 16.465], [1.856, 6.168, 10.36], [2.502, 4.258, 5.016], [5.231, 5.897, 5.238], [8.722, 7.788, 9.32], [9.173, 4.305, 12.039], [0.892, 1.212, 8.767], [1.892, 6.64, 8.808], [6.466, 7.429, 11.017], [1.854, 2.348, 12.834], [6.396, 6.218, 6.382], [1.129, 7.235, 12.928], [6.425, 4.864, 7.319], [9.197, 1.808, 7.408], [0.866, 8.774, 13.513], [5.918, 7.503, 7.237], [6.14, 3.351, 6.742], [2.119, 2.193, 6.693], [5.834, 2.175, 7.811], [2.965, 2.815, 9.334], [3.899, 4.96, 5.665], [6.781, 0.055, 13.678], [10.445, 3.09, 5.434], [4.702, 3.563, 5.993], [10.279, 6.424, 13.28], [3.045, 1.934, 11.81], [0.759, 5.001, 10.516], [0.548, 2.651, 11.844], [5.758, 6.102, 11.512], [3.962, 2.426, 10.589], [4.867, 3.663, 11.102], [9.239, 0.613, 9.881], [7.493, 2.953, 5.859], [4.574, 5.002, 13.404], [7.89, 6.954, 10.424], [9.859, 8.599, 10.108], [3.267, 9.783, 12.935], [9.209, 6.753, 8.226], [0.376, 6.528, 6.407], [5.028, 0.92, 8.476], [8.887, 10.176, 12.168], [9.854, 1.72, 8.89], [5.696, 10.062, 7.976], [9.309, 6.097, 6.777], [1.32, 4.409, 7.388], [4.543, 5.105, 11.763], [7.201, 10.117, 22.167], [7.388, 8.702, 18.321], [1.947, 2.381, 23.932], [5.451, 3.753, 22.457], [7.008, 2.967, 14.536], [8.934, 8.783, 20.375], [3.703, 6.336, 23.56], [2.027, 8.705, 20.435], [1.951, 3.751, 22.459], [3.826, 2.102, 16.377], [8.95, 9.003, 22.46], [5.479, 0.925, 19.929], [5.454, 5.191, 23.983], [7.135, 2.164, 19.825], [0.239, 7.71, 19.887], [7.2, 7.591, 21.975], [0.203, 6.338, 23.56], [0.198, 7.59, 21.975], [8.951, 7.632, 23.933], [5.418, 8.344, 20.218], [1.634, 0.18, 17.898], [5.453, 10.441, 23.982], [0.115, 2.936, 16.366], [4.328, 9.109, 15.645], [0.329, 3.726, 18.338], [8.843, 3.489, 20.315], [1.948, 7.631, 23.935], [0.33, 9.207, 18.601], [1.95, 9.002, 22.461], [7.203, 6.338, 23.559], [3.696, 7.59, 21.976], [6.834, 5.806, 18.939], [0.201, 1.088, 23.557], [0.201, 10.116, 22.169], [0.003, 2.319, 19.84], [9.221, 6.507, 19.22], [1.797, 1.639, 16.411], [6.672, 5.52, 16.474], [0.197, 2.339, 21.973], [10.358, 1.255, 17.993], [9.272, 9.687, 16.587], [8.486, 5.568, 17.547], [7.319, 7.511, 19.858], [8.951, 10.441, 23.983], [3.694, 2.339, 21.974], [2.1, 4.658, 18.568], [0.203, 4.867, 22.17], [1.952, 10.44, 23.984], [1.996, 3.628, 20.316], [5.448, 2.383, 23.928], [3.983, 5.753, 19.044], [3.568, 7.562, 19.81], [1.954, 5.19, 23.984], [3.701, 1.089, 23.558], [8.948, 2.383, 23.929], [3.701, 4.866, 22.17], [5.449, 7.632, 23.931], [8.951, 3.753, 22.457], [5.417, 3.493, 20.287], [7.202, 1.089, 23.556], [3.7, 10.115, 22.17], [8.928, 0.977, 20.109], [5.6, 1.039, 16.114], [5.45, 9.003, 22.459], [3.8, 2.008, 19.851], [7.196, 2.342, 21.972], [1.629, 6.478, 19.191], [8.937, 10.066, 18.587], [8.952, 5.191, 23.983], [7.48, 0.871, 18.061], [7.202, 4.868, 22.167], [1.698, 8.966, 16.271], [3.679, 3.308, 18.205], [5.384, 4.695, 18.036], [10.063, 8.408, 15.524], [1.759, 4.383, 16.427], [4.571, 4.075, 15.935], [7.485, 2.019, 16.381], [1.844, 1.116, 19.715], [3.785, 1.574, 14.44], [8.936, 2.027, 13.389], [8.575, 8.558, 14.168], [1.272, 0.978, 13.55], [6.536, 3.086, 17.996], [3.638, 0.785, 17.963], [9.579, 6.692, 16.377], [4.781, 10.452, 14.238], [3.56, 8.566, 18.049], [6.282, 4.741, 14.643], [2.912, 5.106, 14.928], [5.525, 9.999, 18.028], [10.002, 3.973, 14.488], [8.756, 3.696, 16.934], [7.881, 5.585, 13.858]]}, "structure_after_r2SCAN": {"cell_angstrom": [10.5, 10.5, 29.0], "elements": "Si O O Si Si O O O O Si O O O Si O Si O Si O O O O Si O Si Si Si Si O O Si O O O Si Si Si Si O O O O Si O O O Si O O O O O O O O Si O O O O O O O O O Si O Si O Si O Si O O O Hf O O Hf O Hf Hf Hf O O Hf Hf O Hf O O O Hf O Hf O O O O O Hf Hf O O Hf O Hf O O O O O O Hf Hf O O Hf O O O O O Hf O Hf O O O Hf O Hf O O O Hf Hf O O Hf O O O O O Zr Zr O O Zr O O Ca O O O O O Zr O Zr Zr Ca O O O", "tags": "0111101011101010110111000111001100110100100001010011111111011110001000012122112121212112222112111121222122111121111221221211222222122112121121211111111111111111111111", "positions_angstrom": [[6.169, 8.598, 8.397], [0.824, 10.171, 11.36], [9.621, 3.141, 9.617], [9.794, 9.998, 10.882], [9.178, 5.021, 13.474], [3.147, 6.063, 6.638], [3.18, 5.63, 10.953], [7.966, 6.501, 5.894], [5.529, 8.07, 9.787], [7.584, 9.352, 13.066], [2.009, 3.548, 13.684], [3.481, 0.656, 8.057], [8.969, 1.523, 15.441], [1.668, 5.991, 7.328], [6.592, 8.428, 12.163], [1.436, 3.488, 6.029], [2.104, 6.513, 13.73], [1.529, 9.992, 12.835], [7.749, 8.847, 8.588], [3.075, 6.586, 16.213], [4.957, 1.256, 10.079], [1.274, 7.316, 11.352], [9.06, 3.06, 6.374], [9.16, 4.525, 7.019], [2.323, 1.757, 8.245], [10.235, 3.787, 10.963], [2.903, 8.167, 16.451], [1.782, 6.149, 10.361], [2.502, 4.258, 5.016], [5.231, 5.897, 5.238], [8.682, 7.76, 9.327], [9.061, 4.281, 11.973], [0.892, 1.212, 8.767], [1.892, 6.64, 8.808], [6.388, 7.365, 10.983], [1.734, 2.259, 12.804], [6.396, 6.218, 6.382], [0.932, 7.18, 12.926], [6.425, 4.864, 7.319], [9.197, 1.808, 7.408], [0.658, 8.716, 13.494], [5.918, 7.503, 7.237], [6.14, 3.351, 6.742], [2.119, 2.193, 6.693], [5.834, 2.175, 7.811], [2.959, 2.817, 9.325], [3.899, 4.96, 5.665], [6.604, 0.01, 13.644], [10.445, 3.09, 5.434], [4.702, 3.563, 5.993], [10.074, 6.372, 13.279], [2.934, 1.842, 11.773], [0.705, 4.962, 10.487], [0.458, 2.603, 11.791], [5.691, 6.032, 11.472], [3.897, 2.384, 10.612], [4.761, 3.616, 11.188], [9.209, 0.603, 9.851], [7.493, 2.953, 5.859], [4.403, 5.042, 13.412], [7.82, 6.907, 10.39], [9.791, 8.571, 10.136], [3.093, 9.685, 12.949], [9.209, 6.753, 8.226], [0.376, 6.528, 6.407], [5.028, 0.92, 8.476], [8.723, 10.15, 12.128], [9.854, 1.72, 8.89], [5.696, 10.062, 7.976], [9.309, 6.097, 6.777], [1.32, 4.409, 7.388], [4.444, 5.09, 11.78], [6.845, 9.95, 22.132], [7.063, 8.561, 18.277], [1.591, 2.215, 23.897], [5.095, 3.586, 22.422], [6.72, 2.865, 14.523], [8.593, 8.649, 20.332], [3.347, 6.17, 23.525], [1.682, 8.568, 20.401], [1.595, 3.585, 22.424], [3.51, 1.998, 16.349], [8.594, 8.836, 22.425], [5.138, 0.791, 19.89], [5.098, 5.024, 23.948], [6.798, 2.024, 19.79], [-0.095, 7.585, 19.858], [6.843, 7.424, 21.94], [-0.153, 6.171, 23.525], [-0.158, 7.423, 21.94], [8.595, 7.466, 23.898], [5.075, 8.211, 20.182], [1.303, 0.068, 17.862], [5.096, 10.274, 23.948], [-0.178, 2.835, 16.322], [4.054, 9.014, 15.645], [-0.01, 3.639, 18.289], [8.49, 3.356, 20.256], [1.592, 7.464, 23.9], [0.005, 9.08, 18.558], [1.594, 8.835, 22.426], [6.846, 6.171, 23.524], [3.34, 7.423, 21.941], [6.518, 5.667, 18.933], [-0.155, 0.922, 23.522], [-0.155, 9.949, 22.134], [-0.34, 2.205, 19.792], [8.892, 6.374, 19.214], [1.486, 1.531, 16.371], [6.391, 5.44, 16.479], [-0.159, 2.173, 21.938], [10.029, 1.147, 17.955], [8.978, 9.576, 16.547], [8.192, 5.428, 17.558], [6.975, 7.382, 19.826], [8.595, 10.274, 23.948], [3.338, 2.173, 21.939], [1.779, 4.538, 18.538], [-0.154, 4.7, 22.135], [1.596, 10.273, 23.949], [1.65, 3.494, 20.27], [5.092, 2.216, 23.894], [3.653, 5.627, 19.009], [3.222, 7.427, 19.786], [1.598, 5.023, 23.95], [3.345, 0.922, 23.523], [8.592, 2.216, 23.894], [3.345, 4.699, 22.135], [5.092, 7.466, 23.896], [8.595, 3.587, 22.422], [5.066, 3.351, 20.243], [6.846, 0.922, 23.521], [3.344, 9.949, 22.135], [8.601, 0.842, 20.072], [5.3, 0.929, 16.084], [5.094, 8.837, 22.424], [3.463, 1.876, 19.818], [6.84, 2.175, 21.938], [1.298, 6.351, 19.161], [8.606, 9.932, 18.552], [8.596, 5.024, 23.948], [7.152, 0.737, 18.025], [6.846, 4.702, 22.132], [1.412, 8.839, 16.24], [3.356, 3.186, 18.171], [5.072, 4.573, 18.026], [9.81, 8.284, 15.534], [1.488, 4.272, 16.385], [4.303, 3.963, 15.906], [7.2, 1.893, 16.355], [1.504, 0.994, 19.665], [3.517, 1.461, 14.412], [8.606, 1.981, 13.359], [8.384, 8.493, 14.121], [1.108, 0.916, 13.527], [6.238, 2.969, 17.96], [3.312, 0.666, 17.915], [9.279, 6.566, 16.38], [4.583, 10.375, 14.257], [3.225, 8.468, 18.042], [6.067, 4.667, 14.658], [2.677, 5.024, 14.934], [5.197, 9.872, 18.004], [9.786, 3.876, 14.435], [8.447, 3.574, 16.863], [7.672, 5.463, 13.815]]}, "run_times": ["melt and quench of 2 cells with the learned potential PET-MAD, 64 runs (166 atoms): 1,982 to 6,646 s each on 4 vCPUs (AMD EPYC, Intel Xeon).", "r²SCAN relaxation, 126 runs (166 atoms): 110 to 870 s each on 16 vCPUs (AMD EPYC, Intel Xeon).", "HSE06 single point, 4 runs (166 atoms): 451 to 991 s each on 16 vCPUs (AMD EPYC, Intel Xeon)."]}